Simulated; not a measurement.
{"formula": "CsRb2CdH5", "space_group": "I4/mcm", "property": "point defect", "of": {"defect": "Ba on Rb's site"}, "method": {"name": "r²SCAN supercell at one k-point, searched from several starting structures in PBEsol, corrected for its size, and set against HSE06's band edges", "program": "VASP 6.6.1, with our DFT code for the band edges and the permittivity, and pydefect 0.10.1 for the correction"}, "notes": ["Charges from +1 to −1 were calculated, in a supercell of 72 atoms whose images lie 11.4 Å apart. There, at one mean-value k-point, away from Γ, VASP relaxed twelve defect structures with PBEsol, and then, with r²SCAN, the best at each charge that the defect held. A relaxation stops, often at its first step in the second functional, once it is predicted to gain under 4 meV more in the first or 8 meV in the second, and that gain is counted. One that runs out of steps may have up to 50 meV left. The size correction (after Kumagai and Oba) uses a static permittivity of 7.4 to 8.1 by axis.", "The remaining notes are on the crystal's structure and ground state.", "The gap in r²SCAN is typically 20 to 30% too narrow, by our tests."], "caution": "Some of these results are doubtful; see the notes after them.", "structure": {"cell": {"a": 8.079, "c": 12.334}, "sites": [["Cs", "4a", 0, 0, 0.25], ["Rb", "8h", 0.1804, 0.6804, 0], ["Cd", "4b", 0, 0.5, 0.25], ["H", "4c", 0, 0, 0], ["H", "16l", 0.1269, 0.6269, 0.3413]], "relaxed_in": "r²SCAN", "starting_structure": "a calculated one from the Alexandria database"}, "values": {"host_band_gap_eV": 3.79, "stable_charges": [1, 0], "further_charges_may_be_stable": true, "transition_levels": [{"charges": "+1/0", "above_valence_band_eV": null, "below_conduction_band_eV": null}], "formation_energy_with_fermi_level_at_valence_band_top_eV": {"+1": -1.6, "0": null, "-1": 5.02}, "formation_energy_with_fermi_level_in_mid_gap_eV": 0.29, "growth_for_these_energies": {"chemical_potentials_from_elements_at_0_K_eV": {"Ba": -1.43, "Rb": -0.19}, "in_equilibrium_with": ["solid Cs₃CdH₅ from the Materials Project", "solid BaCd₁₁ from the Materials Project", "solid Rb₃Cd₁₆ (structure by analogy)", "solid RbH from the Materials Project"]}, "unpaired_electrons": {"+1": 0, "0": 1}}, "ground_state": {"method": "r²SCAN", "program": "our DFT code", "energy_above_hull_meV_per_atom": 0, "magnetic_order": "none"}, "notes_on_the_results": {"notes": ["Aligned by the mean electrostatic potential, HSE06's valence-band top lies 0.46 eV below r²SCAN's, and its conduction-band bottom 0.16 eV above r²SCAN's, whose gap is 3.16 eV with the supercell's settings. Unless it is said below, a deep level stays put while those edges move, so its depth changes by that edge's shift.", "It isn't known whether the defect can turn negative.", "At a charge of +1, it has 8 H at 2.69 to 2.87 Å, where Rb had 8 H at 2.95 to 3.19 Å. At a charge of 0 the defect has the localised electron. 50% of its orbital is on one Ba, with 9% on one Rb and 6% on one Cd nearby. The Ba's 8 bonds to H, of 2.69 to 2.87 Å, lengthen by between 0.04 and 0.10 Å. Farther out, two H at 4.21 Å move most, by 0.26 Å outwards.", "At a charge of −1 it or the atoms near it can rearrange, but the best such structure that was found misses being stable by 0.03 eV where it comes nearest: it has 8 H at 2.43 to 3.20 Å, where Rb had 8 H at 2.95 to 3.19 Å, and lies 0.4 Å off the site, and one H atom has moved 2.2 Å off its site.", "By these energies the crystal can't form from H₂ at 1000 K and 1 bar (−0.71 eV for H), so the growth that needs the least of that gas is taken, whether or not it is the best.", "The following capture's numbers are only for information, and aren't settled, since the energy of one of its two charges isn't. At a charge of 0 the defect can capture a hole from the valence-band top, which frees 2.81 eV. The atoms then move, by 2.7 amu^½ Å in mass-weighted distance, and give 0.57 eV to phonons, so the emission peaks at 2.24 eV. Of that relaxation, 0.33 eV is the correction for the cell's size, mostly for the ions' polarisation beyond it. The motion and its forces are only those within the cell. By the forces that set off that motion, the phonons' mean energy is 87 meV, and so the Huang–Rhys factor is 6.5. That makes the band 0.52 eV wide at half its height in the cold, and 0.54 eV at 300 K. The two states' parabolas cross 2.2 eV up, which is the classical barrier to capture without light. Any error in HSE06's gap passes into these energies.", "At a charge of −1 the extra electrons spread widely from each of the search's usual starting structures that settled in PBEsol, whose conduction band lies too low. So four distorted starting structures were relaxed again at a k-point where that band lies 0.38 eV higher. The lowest structure that kept those electrons localised was relaxed in r²SCAN at the usual k-point, and kept them there too.", "At a charge of 0 the electron is loosely trapped. In our tests such ones came out up to 1.1 eV deeper than in HSE06, so that charge's energy and levels aren't settled.", "These numbers aren't settled, and are only for information. With the Fermi level at the valence-band top, the formation energy came out at 1.21 eV at a charge of 0. A localised carrier's energy is from an orbital of the distorted cell without it, and moves with its band edge from r²SCAN to HSE06. Counted from the valence-band top, the runs put the level (+1/0) at 2.81 eV.", "With the Fermi level less than 1.60 eV above the valence-band top its energy is below zero, so it would form until it had pushed the Fermi level back.", "Only the nearest neighbours are listed, so longer bonds may be left out. HSE06 often makes so wide a gap too narrow, by a few tenths of an eV or, in the widest, by over 2 eV, so levels may lie further from one edge or both than is given, and one just inside the true gap may be missed. The edges' error also passes into the formation energies of charged states, and of those with a shallow or localised carrier."], "on_the_method": {"known_error": "Twenty donors' levels were 0.15 eV from measured ones on average, but the seven deeper than 0.1 eV were 0.4 off and the worst 1.4; formation energies were 0.5 eV off for Schottky and Frenkel pairs, nearly all in halides, and a like calculation of neutral oxygen vacancies was 0.8 eV off."}}, "run_times": {"this_property": ["Our DFT code, r²SCAN single point (18 atoms, 3×3×3 k-mesh): 7 s on 4 vCPUs (Intel Xeon).", "Our DFT code, HSE06 single point with band energies (18 atoms, 16 k-points, bands at 1 k-point): 44 s on 16 vCPUs (Intel Xeon).", "Our DFT code, r²SCAN single point with band energies (18 atoms, 75 k-points, bands at 4 k-points): 11 s on 4 vCPUs (Intel Xeon).", "Our DFT code, r²SCAN DFPT Γ-point phonons, permittivity and Born charges with their ground state (18 atoms, 3×3×3 k-mesh, further k-points of its own for the field's response): 42 s on 16 vCPUs (Intel Xeon).", "pydefect, finite-size charge corrections, 18 runs: 1 to 5 s each on 4 vCPUs (AMD EPYC), summing to 41 s.", "Its runs, timed or not, include those on the perfect crystal, and any on an element, but not those behind its hull of competing phases."]}}